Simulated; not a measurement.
{"material": "β-Al₀.₅In₀.₅GaO₃/β-Al₀.₇₅In₀.₂₅GaO₃ on β-Ga₂O₃(001)", "family": "junctions of β-Ga₂O₃'s alloys", "design": {"substrate": "beta-Ga2O3", "face": "001", "first": "beta-Al0.5In0.5GaO3", "second": "beta-Al0.75In0.25GaO3"}, "junction": "β-Al₀.₅In₀.₅GaO₃/β-Al₀.₇₅In₀.₂₅GaO₃ on β-Ga₂O₃(001)", "structure": "β-gallia", "substrate": "β-Ga₂O₃", "face": "(001)", "method": {"program": "dft", "version": "0.2.0 for most permittivities and relaxations of superlattices", "settings": "PAW at 520 eV. Each layer is relaxed in r²SCAN as a strained bulk crystal. Its band edges are those of a dielectric-dependent hybrid, which is PBE0 with its share of exact exchange set once to the inverse of the layer's electronic permittivity in r²SCAN. r²SCAN adds the shifts from a finer k-mesh and from spin–orbit coupling. The potentials at the atoms of an r²SCAN superlattice line up the two layers, whose middles are held while the interfaces relax, and the barriers are the mean of its two interfaces'."}, "check_against_measurements": {"summary": "The barrier for electrons was compared with 10 measured junctions of β-(Al,Ga)₂O₃ on β-Ga₂O₃ (Bhuiyan et al., 2020, 2021 and 2023; Wakabayashi et al., 2018), each a valence offset from photoemission plus measured gaps, with up to 52% Al, which was rounded to eighths. Its mean error was 0.07 eV in a value and 0.12 eV in a change between two junctions, but nine of the ten come from one laboratory and are uncertain by 0.15 to 0.2 eV, and four are on (100), which isn't offered here since its calculated value depends by up to 0.2 eV on where the alloy's cell is cut. The barrier for holes, on which the type of alignment rests, failed its check, and the face's effect, alloys with In or more Al, other substrates and the gaps are unchecked.", "properties": {"barrier for electrons": {"bar": "met", "least_change_taken_as_resolved": "0.2 eV"}}, "failed": {"barrier for holes": "an error in a change of 0.133 eV, against a bar of 0.06 and 0.125 for predicting no change"}}, "warnings": "An alloy is one small ordered cell, the interfaces are undoped, and the atoms don't vibrate. Whether a layer could be grown, or would relax its strain, separate or take another structure, is untested.", "definitions": "The barrier for electrons is the second layer's conduction edge less the first's, and that for holes is the first's valence edge less the second's. Of the four methods, the last is the result, and the only one that the check against measurements speaks of. The substrate only sets the lattice in the plane. Strain is positive under tension, against a lattice that in an alloy is interpolated linearly between calculated ones.", "barriers_from_the_first_layer_into_the_second_eV": {"r²SCAN": {"electrons": 0.432, "holes": 0.104}, "HSE06": {"electrons": 0.44, "holes": 0.126}, "dielectric-dependent hybrid": {"electrons": 0.484, "holes": 0.199}, "that hybrid with spin–orbit coupling": {"electrons": 0.484, "holes": 0.198}}, "calculated_alignment": "straddling (type I)", "layers": [{"material": "β-Al₀.₅In₀.₅GaO₃", "is_an_ordered_model_of_an_alloy": true, "strains_along_the_cell_vectors_in_the_plane_percent": [-2.02, -1.97], "principal_strains_in_the_plane_percent": [-2.02, -1.97], "strain_along_the_growth_percent": 1.73, "mean_bonds_A": {"In–O": 2.13, "Al–O": 1.955, "Ga–O in tetrahedra": 1.841}, "electronic_permittivity_r2scan": 3.63, "share_of_exact_exchange": 0.276, "orbitals_of_the_edges_r2scan": {"valence": {"O 2p": 0.984, "Ga 3d": 0.01}, "conduction": {"O 2s": 0.281, "O 2p": 0.089, "In 5s": 0.232, "In 5p": 0.013, "Al 3s": 0.072, "Ga 4s": 0.302, "Ga 4p": 0.009}}, "gap_eV": {"r²SCAN": 2.763, "HSE06": 3.837, "dielectric-dependent hybrid": 4.813, "that hybrid with spin–orbit coupling": 4.815}, "structure_before_relaxing_A": {"symbols": ["O", "O", "O", "O", "O", "O", "O", "O", "O", "O", "O", "O", "In", "Al", "In", "Al", "Ga", "Ga", "Ga", "Ga"], "cell": [[12.254, 0.0, 0.0], [0.0, 3.039, 0.0], [-1.325409, 0.0, 5.788433]], "positions": [[1.876115, 0.0, 0.636728], [8.003115, 1.5195, 0.636728], [5.737354, 0.0, 1.487627], [11.864354, 1.5195, 1.487627], [9.554854, 0.0, 2.529545], [3.427854, 1.5195, 2.529545], [1.373737, 0.0, 3.258888], [7.500737, 1.5195, 3.258888], [5.191237, 0.0, 4.300806], [-0.935763, 1.5195, 4.300806], [9.052476, 0.0, 5.151705], [2.925476, 1.5195, 5.151705], [7.671462, 0.0, 1.817568], [1.544462, 1.5195, 1.817568], [3.257129, 0.0, 3.970865], [9.384129, 1.5195, 3.970865], [10.879431, 0.0, 1.186629], [4.752431, 1.5195, 1.186629], [0.04916, 0.0, 4.601804], [6.17616, 1.5195, 4.601804]]}, "structure_after_relaxing_A": {"symbols": ["O", "O", "O", "O", "O", "O", "O", "O", "O", "O", "O", "O", "In", "Al", "In", "Al", "Ga", "Ga", "Ga", "Ga"], "cell": [[12.254, 0.0, 0.0], [0.0, 3.039, 0.0], [-1.319117, 0.0, 5.817896]], "positions": [[1.738834, -0.0, 0.640081], [8.173853, 1.5195, 0.595891], [5.606272, -0.0, 1.463696], [11.862342, 1.5195, 1.456907], [9.720097, 0.0, 2.680736], [3.267965, 1.5195, 2.35381], [1.214786, -0.0, 3.13716], [7.666918, 1.5195, 3.464086], [5.328612, 0.0, 4.3542], [-0.927459, 1.5195, 4.360989], [9.19605, 0.0, 5.177815], [2.76103, 1.5195, 5.222005], [7.685194, -0.0, 1.931999], [1.407566, 1.5195, 1.752576], [3.249689, 0.0, 3.885897], [9.527317, 1.5195, 4.06532], [10.880198, -0.0, 1.184404], [4.627253, 1.5195, 1.117411], [0.054685, 0.0, 4.633492], [6.307631, 1.5195, 4.700485]]}}, {"material": "β-Al₀.₇₅In₀.₂₅GaO₃", "is_an_ordered_model_of_an_alloy": true, "strains_along_the_cell_vectors_in_the_plane_percent": [-0.11, 0.07], "principal_strains_in_the_plane_percent": [-0.11, 0.07], "strain_along_the_growth_percent": 0.21, "mean_bonds_A": {"In–O": 2.134, "Al–O": 1.952, "Ga–O in tetrahedra": 1.848}, "electronic_permittivity_r2scan": 3.5, "share_of_exact_exchange": 0.286, "orbitals_of_the_edges_r2scan": {"valence": {"O 2p": 0.982, "Ga 3d": 0.009}, "conduction": {"O 2s": 0.293, "O 2p": 0.071, "In 5s": 0.152, "Al 3s": 0.125, "Ga 4s": 0.345, "Ga 4p": 0.008}}, "gap_eV": {"r²SCAN": 3.299, "HSE06": 4.403, "dielectric-dependent hybrid": 5.495, "that hybrid with spin–orbit coupling": 5.496}, "structure_before_relaxing_A": {"symbols": ["O", "O", "O", "O", "O", "O", "O", "O", "O", "O", "O", "O", "In", "Al", "Al", "Al", "Ga", "Ga", "Ga", "Ga"], "cell": [[12.254, 0.0, 0.0], [0.0, 3.039, 0.0], [-1.343293, 0.0, 5.632885]], "positions": [[1.874148, 0.0, 0.619617], [8.001148, 1.5195, 0.619617], [5.732758, 0.0, 1.447651], [11.859758, 1.5195, 1.447651], [9.547039, 0.0, 2.461571], [3.420039, 1.5195, 2.461571], [1.363668, 0.0, 3.171314], [7.490668, 1.5195, 3.171314], [5.177949, 0.0, 4.185233], [-0.949051, 1.5195, 4.185233], [9.036559, 0.0, 5.013267], [2.909559, 1.5195, 5.013267], [7.665846, 0.0, 1.768726], [1.538846, 1.5195, 1.768726], [3.244861, 0.0, 3.864159], [9.371861, 1.5195, 3.864159], [10.875765, 0.0, 1.154741], [4.748765, 1.5195, 1.154741], [0.034942, 0.0, 4.478143], [6.161942, 1.5195, 4.478143]]}, "structure_after_relaxing_A": {"symbols": ["O", "O", "O", "O", "O", "O", "O", "O", "O", "O", "O", "O", "In", "Al", "Al", "Al", "Ga", "Ga", "Ga", "Ga"], "cell": [[12.254, 0.0, 0.0], [0.0, 3.039, 0.0], [-1.369982, 0.0, 5.64398]], "positions": [[1.860634, -0.0, 0.684577], [8.053417, 1.5195, 0.452719], [5.545358, 0.0, 1.35863], [11.956589, 1.5195, 1.500526], [9.674796, -0.0, 2.593518], [3.307702, 1.5195, 2.451292], [1.361342, 0.0, 3.170781], [7.562105, 1.5195, 3.339282], [5.035509, 0.0, 4.094743], [-0.94252, 1.5195, 4.248225], [9.186538, 0.0, 5.064156], [2.862041, 1.5195, 4.898845], [7.629882, -0.0, 1.793248], [1.511179, 1.5195, 1.809428], [3.173272, 0.0, 3.794444], [9.465097, 1.5195, 3.966608], [10.953146, -0.0, 1.218955], [4.554467, 1.5195, 1.057027], [0.052986, -0.0, 4.530886], [6.03664, 1.5195, 4.411907]]}}], "superlattice": {"thicknesses_A": {"β-Al₀.₅In₀.₅GaO₃": 14.5, "β-Al₀.₇₅In₀.₂₅GaO₃": 14.1}, "atoms_held": [1, 4, 7, 10, 13, 16, 19, 21, 23, 25, 26, 28, 31, 34, 37, 39, 41, 44, 46, 48, 51, 53, 54, 56, 58, 60, 63, 66, 69, 72, 75, 78, 80, 82, 85, 88, 91, 93, 95, 98], "structure_before_relaxing_A": {"symbols": ["O", "O", "O", "O", "O", "O", "O", "O", "O", "O", "O", "O", "O", "O", "O", "O", "O", "O", "O", "O", "O", "O", "O", "O", "O", "O", "O", "O", "O", "O", "In", "In", "In", "Al", "Al", "Al", "In", "In", "Al", "Al", "Ga", "Ga", "Ga", "Ga", "Ga", "Ga", "Ga", "Ga", "Ga", "Ga", "O", "O", "O", "O", "O", "O", "O", "O", "O", "O", "O", "O", "O", "O", "O", "O", "O", "O", "O", "O", "O", "O", "O", "O", "O", "O", "O", "O", "O", "O", "In", "In", "Al", "Al", "Al", "Al", "Al", "Al", "Al", "Al", "Ga", "Ga", "Ga", "Ga", "Ga", "Ga", "Ga", "Ga", "Ga", "Ga"], "cell": [[12.254, 0.0, 0.0], [0.0, 3.039, 0.0], [5.531252, 0.0, 28.65469]], "positions": [[1.738834, 0.0, 0.640081], [12.673717, 0.0, 6.457977], [11.3546, 0.0, 12.275873], [8.173853, 1.5195, 0.595891], [6.854736, 1.5195, 6.413787], [5.535619, 1.5195, 12.231683], [5.606272, 0.0, 1.463696], [4.287155, 0.0, 7.281592], [2.968038, 0.0, 13.099488], [11.862342, 1.5195, 1.456907], [10.543225, 1.5195, 7.274803], [9.224108, 1.5195, 13.092699], [9.720097, 0.0, 2.680736], [8.40098, 0.0, 8.498632], [7.081863, 0.0, 14.316528], [3.267965, 1.5195, 2.35381], [1.948848, 1.5195, 8.171706], [12.883731, 1.5195, 13.989602], [1.214786, 0.0, 3.13716], [12.149669, 0.0, 8.955056], [7.666918, 1.5195, 3.464086], [6.347801, 1.5195, 9.281982], [5.328612, 0.0, 4.3542], [4.009495, 0.0, 10.172096], [11.326541, 1.5195, 4.360989], [10.007424, 1.5195, 10.178885], [9.19605, 0.0, 5.177815], [7.876933, 0.0, 10.995711], [2.76103, 1.5195, 5.222005], [13.695913, 1.5195, 11.039901], [7.685194, 0.0, 1.931999], [6.366077, 0.0, 7.749895], [5.04696, 0.0, 13.567791], [1.407566, 1.5195, 1.752576], [12.342449, 1.5195, 7.570472], [11.023332, 1.5195, 13.388368], [3.249689, 0.0, 3.885897], [1.930572, 0.0, 9.703793], [9.527317, 1.5195, 4.06532], [8.2082, 1.5195, 9.883216], [10.880198, 0.0, 1.184404], [9.561081, 0.0, 7.0023], [8.241964, 0.0, 12.820196], [4.627253, 1.5195, 1.117411], [3.308136, 1.5195, 6.935307], [14.243019, 1.5195, 12.753203], [12.308685, 0.0, 4.633492], [10.989568, 0.0, 10.451388], [6.307631, 1.5195, 4.700485], [4.988514, 1.5195, 10.518381], [10.13185, 0.0, 18.051307], [8.761868, 0.0, 23.695287], [4.070633, 1.5195, 17.819449], [14.954651, 1.5195, 23.463429], [13.816574, 0.0, 18.72536], [12.446592, 0.0, 24.36934], [7.973805, 1.5195, 18.867256], [6.603824, 1.5195, 24.511236], [5.692013, 0.0, 19.960248], [16.57603, 0.0, 25.604228], [11.578918, 1.5195, 19.818022], [10.208936, 1.5195, 25.462002], [11.00254, 0.0, 14.893531], [9.632558, 0.0, 20.537511], [8.262576, 0.0, 26.181491], [4.949303, 1.5195, 15.062032], [15.833322, 1.5195, 20.706012], [14.463339, 1.5195, 26.349992], [14.676708, 0.0, 15.817493], [13.306726, 0.0, 21.461473], [11.936743, 0.0, 27.105453], [8.698678, 1.5195, 15.970975], [7.328696, 1.5195, 21.614955], [5.958714, 1.5195, 27.258935], [6.573736, 0.0, 16.786906], [5.203754, 0.0, 22.430886], [16.087772, 0.0, 28.074866], [12.50324, 1.5195, 16.621595], [11.133258, 1.5195, 22.265575], [9.763275, 1.5195, 27.909555], [15.901099, 0.0, 19.159978], [14.531117, 0.0, 24.803958], [9.782395, 1.5195, 19.176158], [8.412413, 1.5195, 24.820138], [12.81447, 0.0, 15.517194], [11.444488, 0.0, 21.161174], [10.074506, 0.0, 26.805154], [6.852296, 1.5195, 15.689358], [5.482314, 1.5195, 21.333338], [16.366332, 1.5195, 26.977318], [6.970362, 0.0, 18.585685], [5.60038, 0.0, 24.229665], [12.825683, 1.5195, 18.423757], [11.455702, 1.5195, 24.067737], [9.694184, 0.0, 16.253636], [8.324202, 0.0, 21.897616], [6.95422, 0.0, 27.541596], [3.423838, 1.5195, 16.134657], [14.307856, 1.5195, 21.778637], [12.937874, 1.5195, 27.422617]]}, "structure_after_relaxing_A": {"symbols": ["O", "O", "O", "O", "O", "O", "O", "O", "O", "O", "O", "O", "O", "O", "O", "O", "O", "O", "O", "O", "O", "O", "O", "O", "O", "O", "O", "O", "O", "O", "In", "In", "In", "Al", "Al", "Al", "In", "In", "Al", "Al", "Ga", "Ga", "Ga", "Ga", "Ga", "Ga", "Ga", "Ga", "Ga", "Ga", "O", "O", "O", "O", "O", "O", "O", "O", "O", "O", "O", "O", "O", "O", "O", "O", "O", "O", "O", "O", "O", "O", "O", "O", "O", "O", "O", "O", "O", "O", "In", "In", "Al", "Al", "Al", "Al", "Al", "Al", "Al", "Al", "Ga", "Ga", "Ga", "Ga", "Ga", "Ga", "Ga", "Ga", "Ga", "Ga"], "cell": [[12.254, 0.0, 0.0], [0.0, 3.039, 0.0], [5.531252, 0.0, 28.65469]], "positions": [[1.789719, -0.0, 0.676079], [12.673717, 0.0, 6.457977], [11.387866, -0.0, 12.305729], [8.025886, 1.5195, 0.525259], [6.854736, 1.5195, 6.413787], [5.557446, 1.5195, 12.216534], [5.555228, -0.0, 1.466332], [4.287155, 0.0, 7.281592], [2.940824, 0.0, 13.02248], [11.896406, 1.5195, 1.482113], [10.543225, 1.5195, 7.274803], [9.260546, 1.5195, 13.144356], [9.695346, 0.0, 2.664616], [8.40098, 0.0, 8.498632], [7.0527, -0.0, 14.302068], [3.282164, 1.5195, 2.341203], [1.948848, 1.5195, 8.171706], [12.89446, 1.5195, 14.129231], [1.229982, -0.0, 3.152846], [12.149669, 0.0, 8.955056], [7.658324, 1.5195, 3.446981], [6.347801, 1.5195, 9.281982], [5.333287, -0.0, 4.368223], [4.009495, 0.0, 10.172096], [11.320303, 1.5195, 4.344277], [10.007424, 1.5195, 10.178885], [9.19605, 0.0, 5.177815], [7.897704, -0.0, 11.009613], [2.76103, 1.5195, 5.222005], [13.658993, 1.5195, 11.045025], [7.65053, 0.0, 1.8942], [6.366077, 0.0, 7.749895], [5.008335, 0.0, 13.529686], [1.436912, 1.5195, 1.794836], [12.342449, 1.5195, 7.570472], [11.0794, 1.5195, 13.431637], [3.274597, 0.0, 3.881788], [1.930572, 0.0, 9.703793], [9.508984, 1.5195, 4.06326], [8.2082, 1.5195, 9.883216], [10.908298, -0.0, 1.234177], [9.561081, 0.0, 7.0023], [8.263346, -0.0, 12.832858], [4.608055, 1.5195, 1.041777], [3.308136, 1.5195, 6.935307], [14.175499, 1.5195, 12.786707], [12.308685, 0.0, 4.633492], [11.000431, -0.0, 10.46661], [6.307631, 1.5195, 4.700485], [4.982812, 1.5195, 10.514988], [10.127971, 0.0, 18.041267], [8.761868, 0.0, 23.695287], [4.03455, 1.5195, 17.806643], [14.954651, 1.5195, 23.463429], [13.816574, 0.0, 18.72536], [12.441491, -0.0, 24.379849], [7.973805, 1.5195, 18.867256], [6.605366, 1.5195, 24.511723], [5.692013, 0.0, 19.960248], [16.565191, -0.0, 25.599644], [11.578918, 1.5195, 19.818022], [10.212664, 1.5195, 25.466846], [10.960379, 0.0, 14.835989], [9.632558, 0.0, 20.537511], [8.266094, -0.0, 26.19185], [4.918296, 1.5195, 15.061099], [15.833322, 1.5195, 20.706012], [14.452205, 1.5195, 26.364133], [14.637756, 0.0, 15.773124], [13.306726, 0.0, 21.461473], [11.948381, -0.0, 27.143588], [8.694029, 1.5195, 15.962612], [7.328696, 1.5195, 21.614955], [5.938002, 1.5195, 27.237412], [6.569415, 0.0, 16.775983], [5.203754, 0.0, 22.430886], [16.056062, -0.0, 28.077782], [12.472707, 1.5195, 16.600239], [11.133258, 1.5195, 22.265575], [9.793255, 1.5195, 27.913231], [15.901099, 0.0, 19.159978], [14.526564, -0.0, 24.808385], [9.782395, 1.5195, 19.176158], [8.412011, 1.5195, 24.822987], [12.759136, 0.0, 15.476578], [11.444488, 0.0, 21.161174], [10.087516, 0.0, 26.801008], [6.857507, 1.5195, 15.668106], [5.482314, 1.5195, 21.333338], [16.34764, 1.5195, 26.984189], [6.97187, 0.0, 18.574627], [5.60038, 0.0, 24.229665], [12.819855, 1.5195, 18.407324], [11.455702, 1.5195, 24.067737], [9.687699, 0.0, 16.233339], [8.324202, 0.0, 21.897616], [6.927919, -0.0, 27.532396], [3.383023, 1.5195, 16.123907], [14.307856, 1.5195, 21.778637], [12.953762, 1.5195, 27.471795]]}}, "run_times": ["r²SCAN relaxation of a strained layer in the DFT code, 2 runs (20 atoms): 32 to 42 s each on 16 vCPUs (AMD EPYC, Intel Xeon).", "r²SCAN bands and permittivity of a strained layer in the DFT code, 2 runs (20 atoms): 69 to 79 s each on 16 vCPUs (AMD EPYC).", "r²SCAN, HSE06, dielectric-dependent hybrid and spin–orbit levels of a strained layer in the DFT code, 2 runs (20 atoms): 65 to 87 s each on 16 vCPUs (AMD EPYC).", "r²SCAN relaxation of the superlattice (100 atoms): 67 s on 16 vCPUs (AMD EPYC)."]}